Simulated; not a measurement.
{"formula": "C10H18O4", "space_group": "P-1", "property": "refractive index and optical absorption", "method": {"name": "r²SCAN+rVV10 by independent particles, moved to HSE06's gap, without excitons, local fields, phonons or spin–orbit coupling", "program": "dft", "known_error": "In our tests on three crystals of molecules or rare-gas atoms the refractive index was 6 to 9% too high, partly because their relaxed cells are denser than the measured ones."}, "notes": ["Local fields, which are strong in a molecule or a molecular ion, would lower the index most along its bonds, and can halve the birefringence, though they hardly changed a carbonate's.", "The onsets rest on HSE06's gap, which is too narrow in such crystals, and leave out excitons, which lower a real edge and so take back much of that error, or reverse it. In our two tests, that gap lay 0.3 and 0.4 eV above the measured edge of absorption.", "Coordinates of k are in the reciprocal axes of the conventional cell.", "The remaining notes are on the crystal's structure and ground state.", "In a crystal of molecules, the gap in r²SCAN+rVV10 was typically 35 to 45% narrower than by G₀W₀ in our tests."], "values": {"refractive_index_at_long_wavelengths": 1.57, "electronic_permittivity": 2.45, "refractive_index_at_589_nm": 1.58, "refractive_index_at_589_nm_by_polarisation": {"at 50° from b": 1.51, "at 42° from a": 1.58, "at 28° from c": 1.64}, "birefringence_at_long_wavelengths": 0.113, "birefringence_at_589_nm": 0.121, "abbe_number": 63, "onset_of_direct_absorption_at_1_per_μm_eV": 6.32, "onset_above_band_gap_eV": 1.38, "onset_of_direct_absorption_at_10_per_μm_eV": 6.46, "direct_absorption_at_589_nm_per_μm": 0, "efficiency_of_an_ideal_solar_cell_0.5_μm_thick_by_direct_absorption_percent": 0.0}, "structure": {"cell": {"a": 4.265, "b": 4.506, "c": 13.948, "alpha": 80.44, "beta": 81.41, "gamma": 79.17}, "sites": [["C", "2i", 0.0365, 0.3544, 0.1731], ["C", "2i", 0.0591, 0.8783, 0.7402], ["C", "2i", 0.1038, 0.6014, 0.5158], ["C", "2i", 0.233, 0.2019, 0.0887], ["C", "2i", 0.2635, 0.744, 0.6549], ["H", "2i", 0.1027, 0.0443, 0.0655], ["H", "2i", 0.1535, 0.9726, 0.2862], ["H", "2i", 0.1815, 0.5004, 0.8518], ["H", "2i", 0.1733, 0.5066, 0.1965], ["H", "2i", 0.1989, 0.0279, 0.7638], ["H", "2i", 0.2895, 0.3685, 0.0251], ["H", "2i", 0.3463, 0.9193, 0.5986], ["H", "2i", 0.4604, 0.0693, 0.1103], ["H", "2i", 0.4724, 0.5804, 0.6772], ["O", "2i", 0.0755, 0.5722, 0.6123], ["O", "2i", 0.2649, 0.7603, 0.4582]], "relaxed_in": "r²SCAN+rVV10", "starting_structure": "a measured one from the Crystallography Open Database"}, "ground_state": {"method": "r²SCAN+rVV10", "program": "dft", "energy_above_hull_meV_per_atom": 134, "magnetic_order": "none"}, "notes_on_the_results": {"notes": ["Every transition is moved up by 1.40 eV, which makes the least direct gap 5.15 eV, as in HSE06. The band gap in HSE06 is 4.95 eV, and without phonons nothing is absorbed between the two.", "The transition across r²SCAN+rVV10's least direct gap, at the zone-boundary point k = (0, 0.5, 0.5), is weak: its Kane energy 2|p|²/m is 0.02 eV, as a mean over polarisations. No transition at that point up to 3.0 eV higher has a mean Kane energy of 1 eV.", "Direct absorption that is under 1 per μm, but can still matter in a thick piece, begins at the least direct gap of 5.15 eV.", "Some polarisation reaches 1 per μm at 5.49 eV, and each has done so by 6.45 eV. But they don't all reach it at once until 8.71 eV.", "Up to 12 eV, the mean ε₂, smoothed by 0.1 eV, has peaks of 1.6 at 6.6 eV and 1.9 at 10.5 eV.", "The remaining notes are on the crystal's structure and ground state.", "Its volume ends 5% smaller than in the measured structure from which it began. The calculation leaves out thermal and zero-point expansion."]}, "run_times": {"this_property": ["HSE06 single point with band energies (32 atoms, 24 k-points, bands at 6 k-points): 8 s on 16 vCPUs (AMD EPYC).", "r²SCAN+rVV10 single point with independent-particle optics (32 atoms, 72 k-points, 36-point k-mesh for the optics, 110 bands, k·p interpolation between the k-points): 26 s on 16 vCPUs (Intel Xeon).", "r²SCAN+rVV10 single point with independent-particle optics (32 atoms, 72 k-points, 1 k-point for the optics, 46 empty bands): 20 s on 16 vCPUs (Intel Xeon).", "Together these used 14 vCPU-minutes."]}}